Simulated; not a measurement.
{"formula": "Bi2OS2", "space_group": "P4/nmm", "property": "vacancy", "of": {"defect": "S vacancy", "site": ["S", "2c", 0.25, 0.25, 0.3924], "charge": 0}, "method": {"name": "r²SCAN+rVV10 supercell, relaxed in a fixed cell", "program": "dft", "known_error": "In 25 pure metals the vacancy's energy was 0.3 eV from the measured one on average and up to 1.1 eV off, and five vacancies other than O's in compounds with a gap were 0.2 to 1.1 eV too low; no alloy or metallic compound was checked, and of magnetic compounds only two oxides, whose O vacancies were 0.3 and 0.9 eV too high."}, "notes": ["It is in a supercell of 80 atoms that repeats every 11.2 Å.", "In the compound the chemical potential of S is at most its element's, and wherever it is lower, the vacancy costs less by as much.", "Only the neutral defect was calculated, though in a crystal with a gap a charged one may cost less.", "An element's sites are numbered in the order in which the structure lists them.", "The values leave out spin–orbit coupling.", "The remaining notes are on the crystal's structure and ground state.", "The ground state's two gaps alone don't show whether spin–orbit coupling has inverted the bands.", "Without spin–orbit coupling, the gap in r²SCAN+rVV10 of a compound of Pb, Bi or Po can be far wider than the real one, as it is in PbTe and Bi₂Te₃.", "With spin–orbit coupling a gap in r²SCAN+rVV10 is usually too narrow, unless the bands are inverted, so it needn't be nearer the real one than the gap without."], "caution": "Some of these results are doubtful; see the notes after them.", "structure": {"origin_choice": 2, "cell": {"a": 3.948, "c": 13.913}, "sites": [["Bi", "2c", 0.25, 0.25, 0.0898], ["Bi", "2c", 0.25, 0.25, 0.6331], ["O", "2a", 0.75, 0.25, 0], ["S", "2c", 0.25, 0.25, 0.3924], ["S", "2c", 0.25, 0.25, 0.8129]], "relaxed_in": "r²SCAN+rVV10", "starting_structure": "a calculated one from the Materials Project"}, "values": {"formation_energy_with_its_atom_put_in_its_element_eV": 1.97, "the_same_with_no_atom_moved_eV": 2.07, "element_as": "orthorhombic S₈ (space group Fddd)", "change_of_net_moment_muB": null}, "ground_state": {"method": "r²SCAN+rVV10", "program": "dft", "energy_above_hull_meV_per_atom": 0, "magnetic_order": "none"}, "notes_on_the_results": {"notes": ["Of the sites that DFT relaxed, the cheapest is S1.", "Relaxing moves the nearest atoms: 5 Bi by 0.06 Å inwards on average.", "The crystal's gap in r²SCAN+rVV10 is 1.08 eV, and the vacancy leaves 2.0 electrons in it, about 0.4 eV above the valence band (from 0.1 to 1.3 eV in this cell).", "A learned potential (PET-OMat) gave DFT its first guesses, and found no other low minimum by pushing the atoms around this vacancy. Also relaxed: S2 from its first guess, 0.12 eV higher (its largest move is Bi's 0.50 Å and its highest filled level lies about 0.9 eV above the valence band); S2 from a pushed guess, 0.66 eV higher (its largest move is Bi's 1.39 Å, its tightest new contact is Bi–S at 2.62 Å and its highest filled level lies about 1.2 eV above the valence band).", "The net moment changed by 0.25 μB, which can't be trusted, since so small a cell shares the vacancy's electrons or holes between the two spins."]}, "run_times": {"this_property": ["The learned potential PET-OMat, relaxations of a supercell with a vacancy (79 atoms, 2 defect positions): 63 s on 16 vCPUs (AMD EPYC).", "r²SCAN+rVV10 relaxation in a fixed cell, 6 runs (4 k-points): from 89 s (79 atoms, 4 steps) to 11 min (79 atoms, 8 steps) on 16 vCPUs, summing to 26 min.", "r²SCAN+rVV10 single point, 13 runs: from 24 s (79 atoms, 4 k-points) to 3.8 min (79 atoms, 8 k-points, spin-polarised) on 16 vCPUs (AMD EPYC), summing to 20 min.", "r²SCAN+rVV10 single point (10 atoms, 64 k-points): 11 s on 4 vCPUs (AMD EPYC).", "Together these used 13 vCPU-hours.", "Its runs, timed or not, include those on the perfect crystal, but not any shared ones behind its element's energy."]}}